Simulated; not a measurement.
{"formula": "GdYAs2", "space_group": "R-3m", "property": "magnetic ground state among collinear orders", "method": {"name": "r²SCAN+rVV10", "program": "dft", "known_error": "On compounds whose moments are Gd's in our tests, it told rightly whether a magnet has a net moment or is an antiferromagnet in 74 of 88, and gave a net moment to 14 of the 68 antiferromagnets. Its competing phases and elements may have used any of our builds. Put on one zero, their energies agreed within 0.13 meV per atom in nine of ten, but about one magnetic run in fifty ended in another state."}, "notes": ["The moments are spins alone, and a site's is that within a sphere whose radius is about 0.4 of its atom's shortest bond.", "The polarisation is averaged over about 0.1 eV."], "caution": "Some of these results are doubtful; see the notes after them.", "values": {"magnetic_order": "ferromagnetic", "kind_of_order_is_decided_in_this_method": false, "net_moment_μB_per_formula_unit": 7.0, "magnetisation_T": 0.82, "site_moments_μB": {"Gd": 7.02, "As": -0.05}, "spin_polarisation_at_fermi_level_percent": 36, "list_of_orders": [{"order": "parallel spins", "energy_meV_per_magnetic_atom": 0}, {"order": "spins opposed in none of the Gd–Gd pairs at 4.12 Å and half at 7.14 Å", "energy_meV_per_magnetic_atom": 1.2}, {"order": "spins opposed in 2/3 of the Gd–Gd pairs at 4.12 Å and 2/3 at 7.14 Å", "energy_meV_per_magnetic_atom": 2.0}, {"order": "spins opposed in 2/3 of the Gd–Gd pairs at 4.12 Å and half at 7.14 Å", "energy_meV_per_magnetic_atom": 2.8}]}, "structure": {"cell": {"a": 4.124, "c": 20.21}, "sites": [["Gd", "3a", 0, 0, 0], ["Y", "3b", 0, 0, 0.5], ["As", "6c", 0, 0, 0.2493]], "relaxed_in": "r²SCAN+rVV10", "starting_structure": "a calculated one from the Alexandria database"}, "ground_state": {"method": "r²SCAN+rVV10", "program": "dft", "energy_above_hull_meV_per_atom": 0}, "notes_on_the_results": {"notes": ["By their coarse meshes of k-points, the list's energies can be several meV off.", "The magnetic order is undecided, since the lowest states are too close to rank with confidence. One of them has opposed spins and no net moment, and the values are for another.", "This is the lowest state found from six collinear starts. The list's distances and energies, per Gd, are from rougher runs with fewer k-points, on the structure relaxed from parallel spins. With the full k-points, and relaxed only where that promised a gain, the best other state lies 1.2 meV per Gd higher. The list leaves out further states, from +3.2 up.", "r²SCAN+rVV10 can choose the wrong magnetic order in a metal."]}}